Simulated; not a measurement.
{"formula": "Ru2Al3", "space_group": "I4/mmm", "property": "orbital make-up of the electronic states", "method": {"name": "r²SCAN, with Löwdin's projections of the states", "program": "our DFT code", "known_error": "In our tests on 61 crystals, our DFT code and VASP agreed within 0.05 eV on a centre and 1 point on a share nine times in ten, but another choice of orbitals often changes a share by 10 to 60% of itself, and typically moves a centre by 0.1 eV, or by 0.3 for an early metal's d and 0.7 for a metal's p."}, "notes": ["Our DFT code projects the states on free atoms' orbitals, made orthogonal by Löwdin's method, and our own script averages over energy, so counts and shares are approximate.", "A shell's centre is the mean energy of the middle 80% of its filled states, over all its element's atoms, and its marks are the means around their 10% and 90% points. Its count includes its share of the bonds, so a formally empty shell has one too.", "Energies are from the Fermi level, and states are counted down to −12 eV, or −17 for Al 3p. A shell may have gaps between its marks, so its centre is a mean and needn't be a level. Weight in a distant band can pull a mark far out, and the centre too.", "Densities of states are of both spins, and are converged to about 5%, except beside narrow peaks and in dips. Those at the Fermi level are averaged over about 0.1 eV, so beside a steep edge they take in its tail.", "The rest of the states lies in shells that aren't named, such as most elements' outer s, or in no orbital, as between the atoms. Most metals' empty p shells aren't projected on, so their neighbours' counts and shares take in part of that weight."], "values": {"filled_shells": {"Ru 4d": {"electrons_per_atom": 7.7, "centre_eV": -2.29, "lower_mark_eV": -4.9, "upper_mark_eV": -0.7}, "Al 3p": {"electrons_per_atom": 2.0, "centre_eV": -3.94, "lower_mark_eV": -7.8, "upper_mark_eV": -1.1}}, "states_at_the_fermi_level_per_eV_per_atom": 0.23, "mean_states_per_eV_per_atom_in_ranges_from_the_fermi_level": {"−1.5 to 0 eV": 0.83, "−0.3 to 0 eV": 0.27, "0 to 0.3 eV": 0.22, "0 to 1.5 eV": 0.17}, "shares_at_the_fermi_level_percent": {"Ru 4d": 52, "Al 3p": 37, "the rest": 11}, "states_at_the_fermi_level_per_eV_per_atom_of_its_element": {"Ru 4d": 0.3, "Al 3p": 0.14}}, "structure": {"cell": {"a": 3.077, "c": 14.282}, "sites": [["Ru", "4e", 0, 0, 0.3942], ["Al", "2a", 0, 0, 0], ["Al", "4e", 0, 0, 0.1939]], "relaxed_in": "r²SCAN", "starting_structure": "a calculated one from the Materials Project"}, "ground_state": {"method": "r²SCAN", "program": "our DFT code", "energy_above_hull_meV_per_atom": 0, "magnetic_order": "none"}, "notes_on_the_results": {"notes": ["Within 1.5 eV of the Fermi level the density of states, per eV and atom and averaged over about 0.1 eV, is highest (1.18) at −1.15 eV. It stays above half of that from −2.83 to −0.43 eV. Within 1.5 eV of the Fermi level it is lowest (0.071) at +1.10 eV."]}, "run_times": {"this_property": ["Our DFT code, r²SCAN single point with density of states (5 atoms, 12×12×12 k-mesh, 22×22×22 k-mesh for the density of states): 8 s on 16 vCPUs (AMD EPYC)."]}}